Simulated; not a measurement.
{"formula": "SrIrO4", "space_group": "C2/c", "property": "lattice thermal conductivity", "of": {"temperature_K": 300}, "method": {"name": "harmonic phonons by finite displacements in r²SCAN", "program": "Our DFT code for the forces and phonopy 4.13 for the interpolation, with our own scripts for the force constants and sums", "known_error": "In our tests of r²SCAN, 11 of 136 crystals with a measured structure had an imaginary mode, and in 7 crystals whose lowest mode was at 20i to 73i cm⁻¹, VASP's lay within 9 cm⁻¹ of it."}, "notes": ["Wavevectors q are in the reciprocal axes of the conventional cell.", "The values leave out spin–orbit coupling.", "The remaining notes are on the crystal's structure and ground state.", "The magnetic orders were compared without spin–orbit coupling, which is strong on Ir, and can change which is lowest.", "r²SCAN can choose the wrong magnetic order, or give one to a crystal that really has none."], "caution": "The crystal's structure or ground state is in some doubt; see the notes after the results.", "values": {"conductivity_W_per_m_K": null}, "structure": {"cell": {"a": 5.438, "b": 13.1, "c": 5.071, "beta": 91.57}, "sites": [["Sr", "4e", 0, 0.1659, 0.25], ["Ir", "4e", 0, 0.4326, 0.25], ["O", "8f", 0.1864, 0.4551, 0.5762], ["O", "8f", 0.2239, 0.3346, 0.1533]], "relaxed_in": "r²SCAN", "starting_structure": "a calculated one from the Alexandria database"}, "ground_state": {"method": "r²SCAN", "program": "our DFT code", "energy_above_hull_meV_per_atom": 22, "magnetic_order": "antiferromagnetic"}, "notes_on_the_results": {"notes": ["No conductivity was calculated, since the Boltzmann equation needs every phonon to be real.", "There are imaginary modes at 2 of the 6 wavevectors that were calculated. The lowest calculated mode is 26i cm⁻¹ at q = (1/2, 1/2, 1/2). It has 52% of its kinetic energy on Sr, 24% on O and 24% on Ir. So the crystal would distort at 0 K, unless zero-point motion prevents it. Heat can make such a structure stable, which harmonic phonons can't show. The interpolation between the waves goes down to 39i cm⁻¹, which may be its own error.", "The remaining notes are on the crystal's structure and ground state.", "Another structure of this formula, one built by analogy with a form of SrUO₄, in space group Pbcm, lies 9 meV per atom below the crystal.", "Without a U, the gap in r²SCAN of a compound with moments on an open d shell can be several times too narrow."]}, "run_times": {"this_property": ["Our DFT code, r²SCAN single point, 85 runs (spin-polarised): from 24 s (12 atoms, 288 k-points) to 95 s (24 atoms, 144 k-points) on 16 vCPUs (AMD EPYC), summing to 76 min.", "Our DFT code, PBEsol+U single point, 2 runs (12 atoms, spin-polarised): 17 s (60 k-points) and 36 s (200 k-points) on 4 vCPUs (AMD EPYC).", "Our DFT code, PBEsol+U single point (12 atoms, 256 k-points, spin-polarised): 17 s on 16 vCPUs (AMD EPYC).", "Our DFT code, PBEsol+U relaxation (12 atoms, 108 k-points, spin-polarised, 8 steps): 16 s on 16 vCPUs (AMD EPYC).", "Our DFT code, PBEsol+U single point with band energies (12 atoms, 200 k-points, bands at 235 k-points, spin-polarised): 33 s on 16 vCPUs (AMD EPYC).", "Our DFT code, PBEsol+U single point with band energies (12 atoms, 200 k-points, bands at 5 k-points, spin-polarised): 33 s on 4 vCPUs (AMD EPYC).", "Our DFT code, PBEsol+U DFPT permittivity and Born charges with their ground state (12 atoms, 200 k-points, 800-point k-mesh for the field's response in a reduced basis, 1,120-point k-mesh for the sum of the electric susceptibility, spin-polarised): 6.5 min on 16 vCPUs (AMD EPYC).", "phonopy, phonon spectrum and thermal properties from given force constants (12 atoms): 5 s on 4 vCPUs (AMD EPYC).", "phonopy, phonon density of states from given force constants (12 atoms): 3 s on 4 vCPUs (AMD EPYC).", "Together these used 22 vCPU-hours."]}}